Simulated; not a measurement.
{"title": "A matched pair for the selective deposition of HfO₂: Hf(NMe₂)₄, with imidazole as the inhibitor, on W(110) and on Si₃N₄", "precursor": "Hf(NMe₂)₄ [tetrakis(dimethylamido)hafnium]", "inhibitor": "imidazole", "series": ["Selective deposition: Hf(NMe₂)₄ [tetrakis(dimethylamido)hafnium], after each inhibitor, on two surfaces. The first is bare W(110), and the second is amorphous Si₃N₄ with 4.3 NH₂ and 4.3 NH per nm²"], "method": "Plane-wave PAW DFT, on periodic slabs. Learned potentials quenched any glass and proposed the poses and paths, and r²SCAN+rVV10 refined the lowest, so it gives the structures, bond lengths and charges. The other functionals' energies are single points on those structures, with hybrids only where the slab has a gap. A lower pose or path may exist, and only a few sorts of first reaction were searched. On a layer those were up to three sorts at what is left of the surface, and one attack on the inhibitor.", "known_errors": "Such calculations failed our test of whether they predict a measured selectivity. A kinetic rule, which we fixed beforehand, turned their energies into a call of growth on one surface, on the other, or with no selectivity. It was right for 22 of 50 published cases (44%), where always saying “no selectivity” is right for 25. Of the 25 selective cases it got 6 and had 3 backwards, and it called 9 of the other 25 selective. Where all the functionals agreed it was right for 19 of 38. On 24 further cases it got 11, as does that same guess. This tests the slabs, the energies and that rule together, and says nothing of any one energy's accuracy. The simpler comparisons of rates that are given here weren't tested themselves, and neither they nor the methods' agreement should be read as a forecast of whether or where a film grows. Each surface is one small, ideal patch, which is taken to stay as it is. A rate is that of the most reactive site that was found, however scarce, so a face with few such sites can seem as reactive as one with many. Steps, grain boundaries, dirt, later reactions, the precursor's decomposition in the gas and the growth of nuclei are left out, so a ratio of first steps' rates isn't a film's selectivity. This method's transition states missed our check against measurements: r²SCAN+rVV10 put 18 of 19, mostly of small molecules on silicon and metals, lower against the gas than experiments do, and was off by 0.38 eV on average (76% of their mean size, or 3.7 decades in a rate at 250 °C), and rev-vdW-DF2 by 0.30 eV (59%). A second check judged r²SCAN+rVV10's mean errors by pass marks that we fixed beforehand. Its measurements are mostly of small molecules, and its desorptions mostly of weakly bound ones, near 200 K. The 55 free-energy barriers to desorption from metals were 22% off, mostly too high, which passes, but is no better than guessing one value for all (rev-vdW-DF2 was 30% off, mostly too low, and misses). Without Au and Ag r²SCAN+rVV10's error is 32%, which would miss. The 31 on bare oxides and graphite were 18% off, which passes (rev-vdW-DF2 was 29% off, and misses). The 20 prefactors of desorption were 1.5 decades off, mostly too high, which only just passes, but is no better than guessing one value for all. The 16 free-energy barriers to a first reaction on metals were 26% off, mostly too low, which misses (rev-vdW-DF2 was 26% off, mostly too low, and misses). The 14 free-energy barriers to a layer's decomposition on metals were 51% off, mostly too high, which misses, and is no better than guessing one value for all (rev-vdW-DF2 was 50% off, and misses). The worst was four times too high, in a perfect layer that left its fragments no free site, and 3 more layers gave no value. The 10 chances that a precursor reacts at a collision were 4.2 decades off, too high in 8, which misses, and is no better than guessing one value for all (rev-vdW-DF2 was 4.0 decades off, too high in 8, and misses). About half of those references are our estimates from the dose that saturates a face, whereas the calculation is for its best site. The 12 chances that H₂ or CH₄ reacts at a collision with a metal were 1.6 decades off, too high in 12, which passes (rev-vdW-DF2 was 1.0 decades off, too high in 10, and passes). The 43 full layers' densities were 27% off, which misses. On metals the outcome was right for 42 of 43 molecules that react on heating, and 18 of 27 that leave whole, which misses. Another 5 of its slowest cases hadn't ended. No rate was checked for a precursor of Mo, Ru or Hf, on a native oxide, or for any precursor on a layer. The Si₃N₄ slab isn't in its lowest form. The values here count from the slab as it was prepared, unless they say otherwise.", "definitions": "Energies are electronic ones, in eV, with no zero-point term. A binding energy, a top and a reaction energy count from the surface and the molecule apart, and are negative where they lie lower. A reaction's top is its highest saddle, or what stands in for one, and its products may lie higher still. Its barrier is that top above the whole molecule's bound state, as it's given. No barrier was searched between that state and the gas or a path's start, so the desorption barrier is taken as the binding's size. A reaction's values are those of the site where its path was followed, and its product may lie lower at another. A table of the fastest reaction's rates takes each method's own fastest at each temperature. But on a layer each reaction's way in from the gas was followed too, and gives the top where it's the harder step. A star marks what is bound to the surface, and ·H a molecule or ligand that has taken up a hydrogen.", "rates": {"about": "Rates are by transition-state theory, from each named method's energies on r²SCAN+rVV10's structures, with a value for each temperature. The spread is the range of the methods' logarithms. rev-vdW-DF2 and optB88-vdW are close kin, so their agreement shows little. Gases are ideal, with their translation, rigid rotation, symmetry number and spin. Calculated vibrations are r²SCAN+rVV10's harmonic ones, of the whole molecule and of the surface's light atoms that it engages. A small imaginary one counts as real, and any under 50 cm⁻¹ is raised to that. Estimated vibrations come from a rule of ours, which turns a gas's rigid motions into soft vibrations and is fitted to calculated ones, so their prefactors are only typical ones. On 919 calculated states, most of them outside that fit, it misses the free energy's thermal part by 12% on average (about 13-fold in a rate at 280 °C), and by far more with bulky ligands, so it's shifted to match a like calculated state where there is one. For a bulky precursor that is bonded or reacting on an insulator's layer, that shift instead comes from fits of ours to how tightly its structure is held, made on about 4,000 calculated states. With each face left out in turn, they miss those states' thermal part by 5% on average (about threefold in a rate at 250 °C). They're less sure in the most crowded states, and at a top that is no saddle. On a conductor's layer the same fits are used, and are less sure, since they were made on insulators. They're corrected there by half of their mean miss on the clean face, for that precursor or else for others. Every site is taken to cover 0.2 nm², to match the calculated one, to ignore its neighbours and to trap each molecule that strikes it while it's empty. Desorption follows from that by detailed balance. “At once” marks a constant over kT/h, about 10¹³ s⁻¹, where this theory fails and no spread is given. A reaction's rate is how fast an unreacted site is converted for good, if that were its only reaction. A product can fall back until its by-product leaves, or until a further step uses it up, which is assumed to take a second. Only the time that a site spends unreacted is counted, so a rate can exceed that step's. An H atom that splits off an arriving molecule on a metal is assumed not to return. The rate includes the wait for a molecule, so it can't exceed the collisions, and methods that all reach that limit may still differ on the barrier. Tunnelling, other conformers and a weakly bound molecule's free gliding are left out, so the spread isn't the whole error. These are single steps on an ideal face, and not rates of growth.", "celsius": [150, 250, 350], "pressures_Pa": {"precursor": 10, "inhibitor": 100}}, "surfaces": {"W(110)": {"is": "bare W(110)", "work_function_eV": {"r²SCAN+rVV10": 4.99}}, "Si₃N₄": {"is": "amorphous Si₃N₄ with 4.3 NH₂ and 4.3 NH per nm²", "note": "This is one patch of 1.2 nm² of one glass, whose sites differ from each other and from other patches'. Its top has tetrahedra that share an edge, which may be unusually reactive.", "slab's_band_edges_from_the_vacuum_eV": {"r²SCAN+rVV10": {"highest_filled": -4.53, "lowest_empty": -0.76}, "HSE06-D3(BJ)": {"highest_filled": -5.15, "lowest_empty": -0.75}}}}, "precursor_on_the_clean_surfaces": {"W(110)": {"cell": "1.13 nm², 64 atoms before the gas, 3×3 k-points and 510 eV", "whole_molecule": {"held_by": "3 bonds between its Hf and the face's W and 3 bonds between its N and the face's W", "shortest_distances_Å": {"its Hf to the face's W": 2.97, "its N to the face's W": 2.3}, "its_most_stretched_bond": "Hf–N, by 7%", "bader_charge_of_the_bound_molecule_e": -0.37, "binding_energy_eV": {"r²SCAN+rVV10": -4.02, "rev-vdW-DF2": -3.41, "optB88-vdW": -3.36, "spread": "0.66 eV (16%)"}, "vibrations": "calculated", "desorption": {"log10_prefactor_per_second_at_250_C": 23.8, "log10_rate_constant_per_second": {"r²SCAN+rVV10": [-23.7, -14.6, -8.5], "rev-vdW-DF2": [-16.6, -8.8, -3.6], "optB88-vdW": [-15.9, -8.3, -3.2], "spread": [7.8, 6.3, 5.3]}}}, "fastest_reaction_by_r²SCAN+rVV10_at_250_C": {"equation": "Hf(NMe₂)₄ → C₈H₂₃HfN₄* + H*, by C–H scission", "sort": "scission of one of its C–H bonds", "lengths_at_its_top_Å": {"C–H, parting": 1.48}, "bader_charge_of_the_gas's_atoms_at_its_end_e": -1.24, "barrier_eV": {"r²SCAN+rVV10": 0.4, "rev-vdW-DF2": 0.37, "optB88-vdW": 0.44, "spread": "0.07 eV (18%)"}, "top_eV": {"r²SCAN+rVV10": -3.62, "rev-vdW-DF2": -3.04, "optB88-vdW": -2.92, "spread": "0.70 eV (19%)"}, "reaction_energy_eV": {"r²SCAN+rVV10": -4.89, "rev-vdW-DF2": -4.13, "optB88-vdW": -3.96, "spread": "0.93 eV (19%)"}, "vibrations": "calculated", "log10_prefactor_per_second_at_250_C": 13.2}, "log10_rate_of_the_fastest_reaction_per_site_per_second": {"r²SCAN+rVV10": [4.1, 4.1, 4.0], "rev-vdW-DF2": [4.1, 4.1, 4.0], "optB88-vdW": [4.1, 4.1, 4.0], "spread": [0.0, 0.0, 0.0]}, "other_reactions": [{"equation": "Hf(NMe₂)₄ → Hf(NMe₂)₃* + NMe₂*", "doubts": ["Some of these results are doubtful; see the notes after them."], "r²SCAN+rVV10": {"reaction_energy_eV": -4.24}, "notes_on_the_results": {"doubts": ["At 250 °C its product mostly falls back.", "One of its bonds parts where no saddle was located, so its saddle is that of another stage."]}}]}, "Si₃N₄": {"cell": "1.16 nm², 105 atoms before the gas, 1×1 k-points and 510 eV", "doubts": ["Some of these results are doubtful; see the notes after them."], "whole_molecule": {"held_by": "1 bond between its N and the face's Si and 2 bonds between its Hf and the face's N", "shortest_distances_Å": {"its N to the face's Si": 1.94, "its Hf to the face's N": 2.43}, "its_most_stretched_bond": "Hf–N, by 20%", "bader_charge_of_the_bound_molecule_e": -0.08, "binding_energy_eV": {"r²SCAN+rVV10": -1.25, "rev-vdW-DF2": -0.98, "optB88-vdW": -1.29, "HSE06-D3(BJ)": -1.34, "ωB97M-V": -1.46, "spread": "0.48 eV (38%)"}, "vibrations": "calculated", "desorption": {"log10_prefactor_per_second_at_250_C": 23.6, "log10_rate_constant_per_second": {"r²SCAN+rVV10": [10.5, 13.0, "at once"], "rev-vdW-DF2": ["at once", "at once", "at once"], "optB88-vdW": [9.9, 12.6, "at once"], "HSE06-D3(BJ)": [9.3, 12.1, "at once"], "ωB97M-V": [7.9, 10.9, 13.0]}}}, "fastest_reaction_by_r²SCAN+rVV10_at_250_C": {"equation": "N–H* + Hf(NMe₂)₄ → N–Hf(NMe₂)₃* + HNMe₂", "doubts": ["Some of these results are doubtful; see the notes after them."], "sort": "exchange of its NMe₂ with the face's N–H", "lengths_at_its_top_Å": {"N–H, parting": 1.32, "H–N, forming": 1.27, "Hf–N, forming": 2.56}, "barrier_eV": {"r²SCAN+rVV10": 0.34, "rev-vdW-DF2": 0.35, "optB88-vdW": 0.35, "HSE06-D3(BJ)": 0.41, "ωB97M-V": 0.47, "spread": "0.13 eV (38%)"}, "top_eV": {"r²SCAN+rVV10": -0.91, "rev-vdW-DF2": -0.63, "optB88-vdW": -0.94, "HSE06-D3(BJ)": -0.93, "ωB97M-V": -0.99, "spread": "0.36 eV (40%)"}, "reaction_energy_with_the_by_product_in_the_gas_eV": {"r²SCAN+rVV10": -0.33, "rev-vdW-DF2": -0.21, "optB88-vdW": -0.4, "HSE06-D3(BJ)": -0.52, "ωB97M-V": -0.39, "spread": "0.31 eV (94%)"}, "the_same_with_the_product_settled_to_a_lower_form_which_the_rates_do_not_use_eV": {"r²SCAN+rVV10": -1.11, "rev-vdW-DF2": -0.92, "optB88-vdW": -1.14, "HSE06-D3(BJ)": -1.28, "ωB97M-V": -1.27, "spread": "0.36 eV (32%)"}, "desorption_barrier_of_the_by_product_eV": {"r²SCAN+rVV10": 0.65, "rev-vdW-DF2": 0.51, "optB88-vdW": 0.64, "HSE06-D3(BJ)": 0.53, "ωB97M-V": 0.73, "spread": "0.22 eV (34%)"}, "vibrations": "calculated", "log10_prefactor_per_second_at_250_C": 13.1, "notes_on_the_results": {"doubts": ["A neighbouring proton served, and at the path's end its group hasn't got the reacting group's own in return.", "On its path the molecule comes near its periodic image, so the values include that contact."]}}, "log10_rate_of_the_fastest_reaction_per_site_per_second": {"r²SCAN+rVV10": [3.3, 1.8, 0.5], "rev-vdW-DF2": [0.6, -0.8, -1.7], "optB88-vdW": [3.8, 2.1, 0.8], "HSE06-D3(BJ)": [3.8, 2.1, 0.7], "ωB97M-V": [3.9, 2.6, 1.1], "spread": [3.3, 3.4, 2.8]}, "other_reactions": [{"equation": "Hf(NMe₂)₄ → HfC₈H₂₄N₄*, with new covalent bonds, with further changes of bonds", "doubts": ["Some of these results are doubtful; see the notes after them."], "r²SCAN+rVV10": {"reaction_energy_eV": -2.14}, "notes_on_the_results": {"doubts": ["Bonds other than its own changed too, and the energies include that.", "Its reaction energy is that of a lower form of the product, to which no way was calculated."]}}], "notes_on_the_results": {"doubts": ["The bound molecule has a bond far longer than in the gas (Hf–N, by 20%), so it's only loosely called whole."]}}}, "inhibitor_on_the_clean_surfaces": {"W(110)": {"cell": "1.13 nm², 64 atoms before the gas, 3×3 k-points and 510 eV", "whole_molecule": {"held_by": "3 bonds between its C and the face's W and 3 bonds between its N and the face's W", "shortest_distances_Å": {"its C to the face's W": 2.15, "its N to the face's W": 2.14}, "its_most_stretched_bond": "C–N, by 11%", "bader_charge_of_the_bound_molecule_e": -1.34, "binding_energy_eV": {"r²SCAN+rVV10": -2.85, "rev-vdW-DF2": -2.49, "optB88-vdW": -2.32, "spread": "0.53 eV (19%)"}, "vibrations": "calculated", "desorption": {"log10_prefactor_per_second_at_250_C": 19.1, "log10_rate_constant_per_second": {"r²SCAN+rVV10": [-14.8, -8.3, -3.9], "rev-vdW-DF2": [-10.5, -4.8, -1.0], "optB88-vdW": [-8.5, -3.2, 0.3], "spread": [6.3, 5.1, 4.2]}}}, "fastest_reaction_by_r²SCAN+rVV10_at_250_C": {"equation": "imidazole → N₂C₃H₃* + H*, by N–H scission", "doubts": ["Some of these results are doubtful; see the notes after them."], "sort": "scission of its N–H bond", "lengths_at_its_top_Å": {"N–H, parting": 1.37}, "bader_charge_of_the_gas's_atoms_at_its_end_e": -1.77, "vibrations": "calculated and estimated", "log10_prefactor_per_second_at_250_C": 13.7, "notes_on_the_results": {"doubts": ["Its reaction energy is that of a lower form of the product, to which no way was calculated."]}}, "log10_rate_of_the_fastest_reaction_per_site_per_second": {"r²SCAN+rVV10": [3.0, 4.9, 5.4], "rev-vdW-DF2": [2.5, 4.6, 5.3], "optB88-vdW": [1.5, 3.8, 5.1], "spread": [1.5, 1.1, 0.3]}, "other_reactions": [{"equation": "imidazole → C₃H₃N₂* + H*, by C–H scission", "doubts": ["Some of these results are doubtful; see the notes after them."], "notes_on_the_results": {"doubts": ["Another proposed path, which might be lower, came to nothing in DFT.", "Its reaction energy is that of a lower form of the product, to which no way was calculated."]}}]}, "Si₃N₄": {"cell": "1.16 nm², 105 atoms before the gas, 1×1 k-points and 510 eV", "whole_molecule": {"held_by": "1 hydrogen bond between its H and the face's N and 3 hydrogen bonds between its N and the face's H", "shortest_distances_Å": {"its H to the face's N": 2.04, "its N to the face's H": 2.25}, "bader_charge_of_the_bound_molecule_e": -0.02, "binding_energy_eV": {"r²SCAN+rVV10": -0.96, "rev-vdW-DF2": -0.9, "optB88-vdW": -1.0, "HSE06-D3(BJ)": -1.03, "ωB97M-V": -0.96, "spread": "0.13 eV (14%)"}, "vibrations": "calculated", "desorption": {"log10_prefactor_per_second_at_250_C": 17.1, "log10_rate_constant_per_second": {"r²SCAN+rVV10": [7.0, 9.0, 10.3], "rev-vdW-DF2": [7.8, 9.6, 10.8], "optB88-vdW": [6.6, 8.7, 10.0], "HSE06-D3(BJ)": [6.2, 8.3, 9.7], "ωB97M-V": [7.1, 9.1, 10.3], "spread": [1.6, 1.3, 1.1]}}}, "fastest_reaction_by_r²SCAN+rVV10_at_250_C": {"equation": "imidazole → N₂C₃H₃* + H*, by N–H scission, opening one of the face's Si–N bonds", "doubts": ["Some of these results are doubtful; see the notes after them."], "sort": "scission of its N–H bond", "lengths_at_its_top_Å": {"N–H, parting": 1.47, "N–Si, parting": 1.84, "H–N, forming": 1.19, "N–Si, forming": 3.14}, "bader_charge_of_the_gas's_atoms_at_its_end_e": -0.48, "vibrations": "calculated", "log10_prefactor_per_second_at_250_C": 12.5, "notes_on_the_results": {"doubts": ["By r²SCAN+rVV10 at 250 °C its product mostly falls back, so its rate rests on the assumed further step, and would be higher if that is quicker.", "Its reaction energy is that of a lower form of the product, to which no way was calculated."]}}, "log10_rate_of_the_fastest_reaction_per_site_per_second": {"r²SCAN+rVV10": [-3.5, -5.1, -6.2], "rev-vdW-DF2": [-5.2, -6.5, -6.4], "optB88-vdW": [-3.7, -5.3, -5.5], "HSE06-D3(BJ)": [-3.8, -5.3, -6.0], "ωB97M-V": [-3.5, -5.1, -6.0], "spread": [1.7, 1.4, 0.9]}, "other_reactions": [{"equation": "NH₂* + imidazole → N₂C₃H₃* + NH₃", "r²SCAN+rVV10": {"reaction_energy_with_the_by_product_in_the_gas_eV": -0.41}}]}}, "inhibitor_layers": {"W(110)": {"form": "a layer of C₃H₃N₂ from imidazole, held by C–W and N–W bonds (imidazole → C₃H₃N₂* + ½ H₂)", "molecules_in_the_cell": 9, "molecules_per_nm2": 6.1, "height_Å": 5.1, "bonds_to_the_face": {"C–W": {"for_each_molecule": 1.7, "mean_Å": 2.29}, "N–W": {"for_each_molecule": 1.3, "mean_Å": 2.24}}, "share_of_the_face_hidden_from_above": 0.98, "widest_opening_from_above_Å": 0.6, "widest_opening_with_one_missing_Å": 2.7, "energy_of_adding_the_first_eV": {"r²SCAN+rVV10": -2.39, "rev-vdW-DF2": -2.13, "optB88-vdW": -2.07, "spread": "0.32 eV (13%)"}}, "Si₃N₄": {"form": "a layer of C₃H₃N₂ and H from imidazole, held by N–Si bonds, in which each molecule has opened one of the face's own bonds (imidazole → C₃H₃N₂* + H*)", "doubts": ["Some of these results are doubtful; see the notes after them."], "molecules_in_the_cell": 2, "molecules_per_nm2": 1.7, "height_Å": 3.6, "bonds_to_the_face": {"N–Si": {"for_each_molecule": 1.0, "mean_Å": 1.77}}, "share_of_the_face_hidden_from_above": 0.4, "widest_opening_from_above_Å": 6.1, "widest_opening_with_one_missing_Å": 8.6, "face's_protons_left_in_the_cell": {"N–H": 17}, "energy_of_adding_the_first_eV": {"r²SCAN+rVV10": -1.41, "rev-vdW-DF2": -1.15, "optB88-vdW": -1.32, "HSE06-D3(BJ)": -1.42, "ωB97M-V": -1.43, "spread": "0.28 eV (20%)"}, "notes_on_the_results": {"doubts": ["By r²SCAN+rVV10 this form wouldn't be taken up in 100 s at 100 Pa and then stay for a second, between 100 and 300 °C, so the layer may not form.", "The layer that we call full hides 40% of the face, not counting the face's own groups, and has an opening 6.1 Å wide. One more molecule can be added, and only our criterion on its energy stops the layer there.", "Its first molecule's energy is -1.41 eV in r²SCAN+rVV10, where the separate calculation of its reactions on the clean face gave -0.79, at another site or in another pose or cell."]}}}, "precursor_on_a_full_layer": {"W(110)": {"cell": "1.48 nm², with 156 atoms in the slab and its layer, 2×2 k-points and a cutoff of 510 eV", "whole_molecule": {"held_by": "no bond or hydrogen bond, going by distances", "shortest_distances_Å": {"its Hf to an inhibitor's H": 3.21}, "height_of_its_Hf_above_the_undisturbed_layer's_highest_heavy_atom_Å": 3.8, "bader_charge_of_the_bound_molecule_e": -0.01, "binding_energy_eV": {"r²SCAN+rVV10": -0.75, "rev-vdW-DF2": -0.59, "optB88-vdW": -0.86, "spread": "0.27 eV (36%)"}, "vibrations": "estimated", "desorption": {"log10_prefactor_per_second_at_250_C": 19.1, "log10_rate_constant_per_second": {"r²SCAN+rVV10": [11.5, 13.0, "at once"], "rev-vdW-DF2": ["at once", "at once", "at once"], "optB88-vdW": [10.2, 11.9, 13.0]}}}, "fastest_reaction_by_r²SCAN+rVV10_at_250_C": {"equation": "[C₃H₂N₂]H* + Hf(NMe₂)₄ → [C₃H₂N₂]Hf(NMe₂)₃* + HNMe₂, where the inhibitor's group is in square brackets", "sort": "an attack at the inhibitor's own N–H", "lengths_at_its_top_Å": {"N–H, parting": 2.3, "H–N, forming": 1.02, "Hf–N, forming": 2.58}, "barrier_eV": {"r²SCAN+rVV10": 1.35, "rev-vdW-DF2": 1.47, "optB88-vdW": 1.39, "spread": "0.12 eV (9%)"}, "top_eV": {"r²SCAN+rVV10": 0.6, "rev-vdW-DF2": 0.88, "optB88-vdW": 0.53, "spread": "0.35 eV (58%)"}, "reaction_energy_with_the_by_product_in_the_gas_eV": {"r²SCAN+rVV10": 0.34, "rev-vdW-DF2": 0.57, "optB88-vdW": 0.36, "spread": "0.23 eV (68%)"}, "desorption_barrier_of_the_by_product_eV": "The products lie under 0.1 eV higher apart than where the path ended, which may be a strained state.", "vibrations": "estimated", "log10_prefactor_per_second_at_250_C": 8.2}, "log10_rate_of_the_fastest_reaction_per_site_per_second": {"r²SCAN+rVV10": [-14.9, -13.4, -12.4], "rev-vdW-DF2": [-18.3, -16.1, -14.6], "optB88-vdW": [-14.1, -12.7, -11.8], "spread": [4.2, 3.4, 2.8]}}, "Si₃N₄": "It wasn't calculated, since this layer isn't shown to stay at any of these temperatures, by any of the methods."}, "precursor_on_a_layer_with_one_molecule_missing": {"W(110)": {"cell": "1.48 nm², with 148 atoms in the slab and its layer, 2×2 k-points and a cutoff of 510 eV", "doubts": ["Some of these results are doubtful; see the notes after them."], "whole_molecule": {"held_by": "no bond or hydrogen bond, going by distances", "shortest_distances_Å": {"its H to an inhibitor's H": 2.12}, "height_of_its_Hf_above_the_undisturbed_layer's_highest_heavy_atom_Å": 3.2, "bader_charge_of_the_bound_molecule_e": -0.01, "binding_energy_eV": {"r²SCAN+rVV10": -1.2, "rev-vdW-DF2": -1.02, "optB88-vdW": -1.28, "spread": "0.26 eV (22%)"}, "vibrations": "estimated", "desorption": {"log10_prefactor_per_second_at_250_C": 19.1, "log10_rate_constant_per_second": {"r²SCAN+rVV10": [6.1, 8.6, 10.3], "rev-vdW-DF2": [8.3, 10.4, 11.8], "optB88-vdW": [5.2, 7.9, 9.6], "spread": [3.1, 2.5, 2.2]}}}, "fastest_reaction_by_r²SCAN+rVV10_at_250_C": {"equation": "[C₃H₂N₂]H* + Hf(NMe₂)₄ → [C₃H₂N₂]Hf(NMe₂)₃* + HNMe₂, where the inhibitor's group is in square brackets", "sort": "an attack at the inhibitor's own N–H", "lengths_at_its_top_Å": {"N–H, parting": 1.84, "H–N, forming": 1.04, "Hf–N, forming": 2.9}, "barrier_eV": {"r²SCAN+rVV10": 1.3, "rev-vdW-DF2": 1.43, "optB88-vdW": 1.39, "spread": "0.13 eV (10%)"}, "top_eV": {"r²SCAN+rVV10": 0.1, "rev-vdW-DF2": 0.41, "optB88-vdW": 0.11, "spread": "0.31 eV (310%)"}, "reaction_energy_with_the_by_product_in_the_gas_eV": {"r²SCAN+rVV10": -0.43, "rev-vdW-DF2": -0.12, "optB88-vdW": -0.31, "spread": "0.31 eV (72%)"}, "desorption_barrier_of_the_by_product_eV": "The products lie under 0.1 eV higher apart than where the path ended, which may be a strained state.", "vibrations": "estimated", "log10_prefactor_per_second_at_250_C": 9.3}, "log10_rate_of_the_fastest_reaction_per_site_per_second": {"r²SCAN+rVV10": [-8.0, -7.6, -7.3], "rev-vdW-DF2": [-11.7, -10.7, -9.9], "optB88-vdW": [-8.1, -7.7, -7.4], "spread": [3.7, 3.1, 2.6]}, "other_reactions": [{"equation": "Hf(NMe₂)₄ → C₈H₂₃HfN₄* + H*, by C–H scission", "doubts": ["Some of these results are doubtful; see the notes after them."], "r²SCAN+rVV10": {"reaction_energy_eV": -0.29}, "notes_on_the_results": {"doubts": ["Its product has a HfC₈H₂₃N₄ with no bond to the face or the layer. Whether that would stay wasn't calculated.", "The search moved inhibitors by up to 1.6 Å across the face, and the energies include that. No barrier to those moves was calculated, so the layer may block more than this shows."]}}, {"equation": "Hf(NMe₂)₄ → Hf(NMe₂)₃* + NMe₂*", "doubts": ["Some of these results are doubtful; see the notes after them."], "r²SCAN+rVV10": {"reaction_energy_eV": 0.86}, "notes_on_the_results": {"doubts": ["At 250 °C its product mostly falls back.", "The search moved inhibitors by up to 2.7 Å across the face, and the energies include that. No barrier to those moves was calculated, so the layer may block more than this shows."]}}], "notes_on_the_results": {"doubts": ["The search moved inhibitors by up to 1.6 Å across the face, and the energies include that. No barrier to those moves was calculated, so the layer may block more than this shows."]}}, "Si₃N₄": "It wasn't calculated, since this layer isn't shown to stay at any of these temperatures, by any of the methods."}, "comparison": {"about": "These are calculated steps on ideal slabs, and no forecast of whether or where a film grows, even where the methods agree. A rule that we built on such steps called 22 of 50 published cases of selective deposition rightly (44%), where always saying “no selectivity” gets 25. What follows comes from the same states as the rates above. The precursor's uptake is how often an empty site gains it for at least a second. Where the bound molecule stays that long, every collision is assumed to count, less any that a calculated saddle before that state turns back. Otherwise it's the collisions times the chance of its likeliest reaction that leaves its central atom there. It has a range where a product can fall back or carry that atom off, or where the whole molecule, if it ignored its neighbours, would fill most sites but leaves within a second, as the further step that uses that state up takes a second or no time. Where r²SCAN+rVV10 has a by-product leave within that second, its calculated exit is the further step, and gives no range. By our own criterion the inhibitor stays where a lone molecule takes the layer's form within 100 s at 100 Pa, and then can't return to the gas within a second. A form that loses an H to a metal, or an acidic one to a bare metallic nitride's N or a metal's adsorbed O (whose hop to the metal is assumed), stays instead unless it's over 0.2 eV uphill in free energy, with that H adsorbed or gone as H₂ at 0.1 Pa, and always where we lack the H's energy. The layer is then taken to be complete, unless heat removes one of its molecules, or takes one over the top of a scission on a metal (other than a β hydrogen's), within a second, which may only thin it, and the precursor then has no rate. Nor has it where a form that wouldn't last crosses such a top, or loses one of two fragments other than H, sooner than it returns to the gas. Otherwise, where no form stays the surface is taken to be clean, though a few molecules may still break there, and where only another form does, whose layer wasn't calculated, the precursor has no rate. A layer is full by our own cut-off on what a further molecule gains, and a missing molecule's site is as it was before the inhibitor came. Further bonds, cross-links and reactions of a molecule's leftover ligands are left out, and only a few sorts of loss were searched. A form that has given off a by-product is assumed not to return, though on a hydroxylated oxide it might, by taking a neighbouring OH's proton.", "the_inhibitor's_fate": {"W(110)": {"note": "These leave out its decomposition, which has no calculated rate.", "r²SCAN+rVV10": ["stays unless it decomposes", "stays unless it decomposes", "stays but may not fill its layer"], "rev-vdW-DF2": ["stays unless it decomposes", "stays unless it decomposes", "stays but may not fill its layer"], "optB88-vdW": ["stays unless it decomposes", "stays unless it decomposes", "stays unless it decomposes"]}, "Si₃N₄": {"r²SCAN+rVV10": ["has no known fate (its layer's energies and a lone molecule's disagree)", "has no known fate (its layer's energies and a lone molecule's disagree)", "doesn't stay"], "rev-vdW-DF2": ["has no known fate (its layer's energies and a lone molecule's disagree)", "doesn't stay by the paths that were found", "doesn't stay"], "optB88-vdW": ["has no known fate (its layer's energies and a lone molecule's disagree)", "doesn't stay by the paths that were found", "doesn't stay"], "HSE06-D3(BJ)": ["has no known fate (its layer's energies and a lone molecule's disagree)", "has no known fate (its layer's energies and a lone molecule's disagree)", "doesn't stay"], "ωB97M-V": ["has no known fate (its layer's energies and a lone molecule's disagree)", "has no known fate (its layer's energies and a lone molecule's disagree)", "doesn't stay"]}}, "log10_of_the_precursor's_uptake_on_W(110)_over_that_on_Si₃N₄": {"without the inhibitor": {"r²SCAN+rVV10": [0.8, 2.3, 3.5], "rev-vdW-DF2": [3.5, 4.9, 5.8], "optB88-vdW": [0.3, 1.9, 3.3], "spread": [3.2, 3.0, 2.5]}}, "at_250_C": {"the inhibitor": "By r²SCAN+rVV10, on W(110) the inhibitor stays unless it decomposes, and on Si₃N₄ it has no known fate (its layer's energies and a lone molecule's disagree). On W(110) no rate is given for the layer's loss by heat or H₂O. By rev-vdW-DF2 and optB88-vdW, on Si₃N₄ it doesn't stay by the paths that were found.", "without the inhibitor": "By r²SCAN+rVV10, on W(110) the precursor binds by 4.0 eV and stays, and is assumed to be taken up at every collision, which is an upper limit, as any barrier on its way in is left out. On Si₃N₄ the precursor is taken up by reacting (N–H* + Hf(NMe₂)₄ → N–Hf(NMe₂)₃* + HNMe₂), at about 10^2 s⁻¹. Its calculated uptake is at least tenfold faster on W(110) by all 3 methods. It's over 1 s⁻¹ on both by r²SCAN+rVV10 and optB88-vdW."}}, "run_times": {"about": "Measured hours of all the calculations that this pair draws on, most of which other records share. A card is a GPU.", "programs": ["dft", "dft", "PET-MAD-S 1.6.0", "simple-dftd3 1.7"], "r²SCAN+rVV10": {"core_hours": 1155.73}, "rev-vdW-DF2": {"core_hours": 170.82}, "optB88-vdW": {"core_hours": 193.48}, "HSE06-D3(BJ)": {"core_hours": 31.43, "card_hours": 0.06}, "ωB97M-V": {"core_hours": 67.59, "card_hours": 0.1}, "searches, and other runs": {"core_hours": 450.08, "card_hours": 0.23}}}